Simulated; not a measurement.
{"formula": "Ba6GaSi2", "space_group": "Immm", "property": "Bader charges", "method": {"name": "r²SCAN, with Bader's analysis of the density", "program": "our DFT code", "known_error": "In our tests on over 100 crystals, our DFT code's and VASP's mean charges of an element differed by 0.01 e in the median, and by about 0.3 e at most, in perchlorates, where our DFT code's match a calculation with all the electrons."}, "notes": ["Sites are numbered by element in the order of the structure's list, and are given only where an element's atoms differ by 0.05 e or more.", "A range is over the atoms of one site, which the magnetic order or its distortion makes unlike.", "A Bader charge is not an oxidation state: in a salt it's usually smaller, and in an alloy it also counts how the atoms share the space.", "Our own script averages the atoms' charges, and gives any maximum of the density on a bond between two like atoms of a non-metal or metalloid to those atoms.", "Electrons between the atoms, as in an electride, count as an atom's unless the density has a maximum there."], "caution": "The crystal's structure or ground state is in some doubt; see the notes after the results.", "values": {"mean_charges_e": {"Ba": 0.9, "Ga": -1.96, "Si": -1.62}, "charges_of_unlike_sites_e": {"Ba1": {"from": 0.61, "to": 0.91}, "Ba2": 0.97, "Ba3": 0.98, "Ga1": -1.93, "Ga2": -2.0}, "mean_basin_volumes_Å3": {"Ba": 37.8, "Ga": 62.1, "Si": 39.6}, "electrons_outside_the_atoms_per_formula_unit": 0.22}, "structure": {"cell": {"a": 11.145, "b": 11.412, "c": 11.734}, "sites": [["Ba", "8l", 0, 0.2011, 0.2288], ["Ba", "8m", 0.3031, 0, 0.3254], ["Ba", "8n", 0.2844, 0.1772, 0], ["Ga", "2a", 0, 0, 0], ["Ga", "2c", 0.5, 0.5, 0], ["Si", "4g", 0, 0.3864, 0], ["Si", "4j", 0.5, 0, 0.1044]], "relaxed_in": "r²SCAN", "starting_structure": "a calculated one from the Alexandria database"}, "ground_state": {"method": "r²SCAN", "program": "our DFT code", "energy_above_hull_meV_per_atom": 70, "magnetic_order": "antiferromagnetic"}, "notes_on_the_results": {"notes": ["The density has maxima away from the nuclei, whose 0.22 electrons per formula unit belong to no atom.", "The remaining notes are on the crystal's structure and ground state.", "DFT often gives a metal weak moments that the real one lacks, so this one's may not be real.", "In its magnetic order, a distortion strains the crystal by up to 0.3% and shifts atoms by up to 0.05 Å, which is averaged out in the structure that is given."]}, "run_times": {"this_property": ["Our DFT code, r²SCAN single point with Bader charges, with its SCF unconverged (36 atoms, 60 k-points, spin-polarised): 22 min on 16 vCPUs (AMD EPYC).", "Our DFT code, r²SCAN single point with Bader charges (36 atoms, 60 k-points, spin-polarised): 35 min on 32 vCPUs (Intel Xeon).", "Together these used 25 vCPU-hours."]}}